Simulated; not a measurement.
{"formula": "Fr2AgBiBr6", "space_group": "Fm-3m", "property": "effective masses", "method": {"name": "r²SCAN+rVV10 without spin–orbit coupling or phonons, as the bare bands' conductivity masses, averaged over each edge's carriers at 300 K", "program": "The DFT code and BoltzTraP2 26.3.1", "known_error": "Without spin–orbit coupling, masses in compounds of Tl, Pb, Bi, Po or At can be far off, and in our tests on two lead chalcogenides were about four times the measured ones or more."}, "notes": ["The distance to the next band is the least at one k-point, among the states within 0.1 eV of the edge.", "Spin–orbit coupling on its heavy atoms can change the masses markedly.", "The remaining notes are on the crystal's structure and ground state.", "Nearly all the compounds of Fr from which the hull is built are copies of like elements' compounds, so a missing competing phase is likelier than usual.", "r²SCAN+rVV10 puts Cu's and Ag's filled d levels too high, so such a compound's gap is typically 1 to 2 eV too narrow, and can close.", "With spin–orbit coupling a gap in r²SCAN+rVV10 is usually too narrow, so it needn't be nearer the real one than the gap without."], "values": {"electron_mass_mₑ": 0.3, "electron_density_of_states_mass_mₑ": 0.75, "effective_density_of_conduction_states_at_300_K_per_cm3": 1.6e+19, "conduction_bottom_at": "L", "distance_to_the_next_conduction_band_eV": 2.05, "hole_mass_mₑ": 0.42, "hole_density_of_states_mass_mₑ": 1.1, "effective_density_of_valence_states_at_300_K_per_cm3": 2.9e+19, "valence_top_at": "X", "distance_to_the_next_valence_band_eV": 0.58}, "structure": {"cell": {"a": 11.269}, "sites": [["Fr", "8c", 0.25, 0.25, 0.25], ["Ag", "4a", 0, 0, 0], ["Bi", "4b", 0.5, 0.5, 0.5], ["Br", "24e", 0.2475, 0, 0]], "relaxed_in": "r²SCAN+rVV10", "starting_structure": "a guess, made by putting other elements into another crystal's structure, with its cell estimated from like compounds, by learned potentials and a fit to DFT's volumes"}, "ground_state": {"method": "r²SCAN+rVV10", "program": "dft", "energy_above_hull_meV_per_atom": 0, "magnetic_order": "none"}, "run_times": {"this_property": ["r²SCAN+rVV10 single point with band energies (10 atoms, 3×3×3 k-mesh, bands at 16 k-points): 19 s on 4 vCPUs (Intel Xeon).", "r²SCAN+rVV10 single point with band energies, 5 runs (10 atoms, 3×3×3 k-mesh): from 16 s (bands at 85 k-points) to 50 s (bands at 320 k-points) on 16 vCPUs, summing to 2.3 min.", "BoltzTraP2, band interpolation and Boltzmann transport (10 atoms, 2 bands, 395 irreducible k-points): 7 s on 4 vCPUs (Intel Xeon).", "Together these used 39 vCPU-minutes."]}}